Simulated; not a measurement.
{"formula": "Eu2O3", "space_group": "P-3m1", "property": "band gap and magnetic moments under pressure", "method": {"name": "r²SCAN, from cells of slightly less and more volume with the shape and atoms relaxed, at 0 K", "program": "dft", "known_error": "In our tests of r²SCAN on nine mostly stiff crystals without moments, the gap's dE/d ln V was on average 1.0 eV from the measured one and its dE/dP 7 meV per GPa, though a soft crystal's error per GPa can be many times that, and those tests say nothing of a magnet's slopes."}, "notes": ["The remaining notes are on the crystal's structure and ground state.", "A real form can lie above another if it is made at high pressure or temperature. DFT can also misrank two forms, as r²SCAN puts rutile above anatase, and hcp Co above bcc.", "r²SCAN puts Eu's filled 4f levels too high, which narrows the gap of a compound of divalent Eu or closes it, and its volume can be 5% too small. It also binds trivalent Eu too weakly, by about 0.6 eV for each Eu atom beyond its usual error, in our test against measurement.", "Beside the open 4f shell of trivalent Ce, Eu or Yb, the gap in r²SCAN usually opens at the 4f levels, and was 4 to 8 times too narrow in our tests on five oxides.", "r²SCAN can choose the wrong magnetic order, or give one to a crystal that really has none."], "caution": "Some of these results are doubtful; see the notes after them.", "structure": {"cell": {"a": 3.765, "c": 5.84}, "sites": [["Eu", "2d", "1/3", "2/3", 0.2438], ["O", "1a", 0, 0, 0], ["O", "2d", "1/3", "2/3", 0.6494]], "relaxed_in": "r²SCAN", "starting_structure": "a calculated one from the Materials Project"}, "values": {"gap_slope_with_pressure_meV_per_GPa": 5.2, "gap_slope_with_log_volume_eV": -0.65, "least_direct_gap_slope_with_log_volume_eV": -0.75, "log_moment_slope_with_log_volume": 0.1, "hydrostatic_bulk_modulus_GPa": 125}, "measured": ["Measured on Eu2O3 (Ia-3): bulk modulus 115 GPa (powder, equation of state).", "Measured on Eu2O3 (Ia-3): bulk modulus 140 GPa (powder, equation of state).", "Measured on Eu2O3 (cubic C-type, Ia-3): bulk modulus 142 GPa (powder, high-pressure synchrotron XRD)."], "ground_state": {"method": "r²SCAN", "program": "dft", "energy_above_hull_meV_per_atom": 26, "band_gap_eV": 0.17, "magnetic_order": "ferromagnetic"}, "notes_on_the_results": {"notes": ["With 1% less and more volume (steps of 0.01 in ln V), and the shape and atoms relaxed, in the same magnetic order, the pressure changes by +1.27 and −1.23 GPa, which is a bulk modulus of 125 GPa. Each 1% of volume changes a by 0.18% and c by 0.64%.", "The r²SCAN gap changes by +7 meV when squeezed and by −6 meV when stretched, so dE/d ln V is −0.65 eV and dE/dP is 5.2 meV per GPa.", "The least direct gap changes by +8 meV when squeezed and by −7 meV when stretched, so its dE/d ln V is −0.75 eV and its dE/dP is 6.0 meV per GPa.", "The integral of the spin density's size, which is 2.54 μB per atom, changes by −0.09% when squeezed and by +0.10% when stretched, so d ln m/d ln V is 0.10. The net moment doesn't change.", "A slope of under 1 eV in the volume is within the method's error, so even its sign is unsure.", "The remaining notes are on the crystal's structure and ground state.", "The crystal lies 26 meV per atom above another structure of this formula, a measured one (COD 2300536) in space group Ia-3.", "Its Eu has a moment of about 6 μB, which marks it as trivalent, or nearly so. The real trivalent ion has no moment in its ground state, since its orbital moment, which is left out here, cancels its spin. r²SCAN also puts its one empty majority-spin 4f level at or just above the Fermi level, which closes any real gap or makes it far too narrow."]}, "run_times": {"this_property": ["r²SCAN relaxation in a fixed cell, 7 runs (5 atoms, 700 k-points, spin-polarised): from 8 s (1 step) to 10 s (2 steps) on 16 vCPUs (AMD EPYC), summing to 63 s.", "r²SCAN single point with band energies, 3 runs (5 atoms, 700 k-points, bands at 191 k-points, spin-polarised): 17 to 18 s each on 4 vCPUs (AMD EPYC), summing to 53 s.", "Together these used 20 vCPU-minutes."]}}